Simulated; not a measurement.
{"formula": "LaAlO3", "space_group": "R-3c", "property": "point defect", "of": {"defect": "interstitial La"}, "method": {"name": "r²SCAN supercell at one k-point, searched from several starting structures in PBEsol, corrected for its size, and set against HSE06's band edges, with the energies of the states that are stable or nearly so from a larger supercell of 200 atoms", "program": "VASP 6.6.1, with our DFT code for the band edges and the permittivity, and pydefect 0.10.1 for the correction", "known_error": "This sort of defect wasn't checked systematically, but donors' levels deeper than 0.1 eV were 0.4 eV from measured ones on average, and anion vacancies' 0.6 eV; formation energies were 0.5 eV off for Schottky and Frenkel pairs, nearly all in halides, and a like calculation of neutral oxygen vacancies was 0.8 eV off; those tests had no larger supercell."}, "notes": ["Charges from +3 to −1 were calculated, in a supercell of 80 atoms whose images lie 10.7 Å apart. There, at one mean-value k-point, away from Γ, VASP relaxed 20 defect structures with PBEsol, and then, with r²SCAN, the best at each charge that the defect held. A relaxation stops, often at its first step in the second functional, once it is predicted to gain under 4 meV more in the first or 8 meV in the second, and that gain is counted. One that runs out of steps may have up to 50 meV left. The size correction (after Kumagai and Oba) uses a static permittivity of 26 to 29 by axis.", "O₂ is taken as no richer than at 1000 K and 1 bar, and all else is at 0 K.", "The remaining notes are on the crystal's structure and ground state.", "The gap in r²SCAN is typically 20 to 30% too narrow, by our tests."], "caution": "Some of these results are doubtful; see the notes after them.", "structure": {"cell": {"a": 5.368, "c": 13.11}, "sites": [["La", "6a", 0, 0, 0.25], ["Al", "6b", 0, 0, 0], ["O", "18e", 0.4704, 0, 0.25]], "relaxed_in": "r²SCAN", "starting_structure": "a measured one from the Crystallography Open Database"}, "values": {"host_band_gap_eV": 5.31, "stable_charges": [3, 2, 0], "transition_levels": [{"charges": "+3/+2", "above_valence_band_eV": 3.97, "below_conduction_band_eV": 1.34}, {"charges": "+2/0", "above_valence_band_eV": 4.83, "below_conduction_band_eV": 0.48}], "formation_energy_with_fermi_level_at_valence_band_top_eV": {"+3": 0.46, "+2": 4.43, "+1": 9.5, "0": 14.09, "-1": 19.47}, "formation_energy_with_fermi_level_in_mid_gap_eV": 8.43, "growth_for_these_energies": {"favours_the_defect": "most", "chemical_potentials_from_elements_at_0_K_eV": {"La": -0.76}, "in_equilibrium_with": ["solid LaAl₂ from the Materials Project", "solid La₂O₃ from the Materials Project"]}, "opposite_growth": {"chemical_potentials_from_elements_at_0_K_eV": {"La": -8.16}, "in_equilibrium_with": ["O₂ gas at 1000 K and 1 bar", "solid Al₂O₃ from the Materials Project"], "adds_to_formation_energy_eV": 7.4}, "unpaired_electrons": {"+3": 0, "+2": 1, "0": 1}, "capture_of_a_carrier": {"charge_before": 2, "captures": "hole", "zero_phonon_line_eV": 3.97, "relaxation_energy_eV": 0.36, "mean_phonon_energy_meV": 80, "huang_rhys_factor": 4.5, "classical_barrier_to_nonradiative_capture_eV": 9.2, "emission_peak_if_radiative_eV": 3.62, "emission_width_at_300_K_eV": 0.42}}, "ground_state": {"method": "r²SCAN", "program": "our DFT code", "energy_above_hull_meV_per_atom": 0, "magnetic_order": "none"}, "notes_on_the_results": {"notes": ["Aligned by the mean electrostatic potential, HSE06's valence-band top lies 0.78 eV below r²SCAN's, and its conduction-band bottom 0.15 eV above r²SCAN's, whose gap is 4.38 eV with the supercell's settings. Unless it is said below, a deep level stays put while those edges move, so its depth changes by that edge's shift.", "With r²SCAN, VASP also relaxed the states that are stable or nearly so in a larger supercell, of 200 atoms whose images lie 14.2 Å apart, and corrected them likewise. That changed their energies by −0.26 eV at +3, −0.23 eV at +2, −0.14 eV at +1, −0.71 eV at 0 and −0.77 eV at −1. The results include those changes, while the structures, the relaxation that follows a capture and any other state's energy are the first cell's. Counting from the valence-band top, the first cell alone gave (+3/+2) at 3.94 eV; (+2/+1) at 4.97 eV; (+1/0) at 5.17 eV. A still larger cell might move (+2/0) and the formation energy by up to as much again, either way.", "The level (+2/0) takes more than one electron at once (negative U), and there the charge +1 lies 0.24 eV higher. No negative state was found to be stable in the gap (though the crossing (0/−1) lies only 0.06 eV inside the conduction band).", "At a charge of +3, it has 5 O at 2.20 to 2.64 Å and 1 La at 2.52 Å, and one La atom has moved 1.3 Å away from it. At a charge of +2, with one unpaired electron and 84% of the atoms' spin on four La, it has 5 O at 2.21 to 2.66 Å and 1 La at 2.55 Å, and one La atom has moved 1.3 Å away from it. At a charge of 0, with one unpaired electron and 74% of the atoms' spin on three La, it has 4 O at 2.16 to 2.52 Å, 1 La at 2.50 Å and 1 Al at 2.50 Å, and one La atom has moved 0.8 Å away from it.", "From its element at 0 K, whatever else that would form, it costs 0.76 eV less.", "At a charge of +2 the defect can capture a hole from the valence-band top, which frees 3.97 eV. The atoms then move, by 0.8 amu^½ Å in mass-weighted distance, and give 0.36 eV to phonons, so the emission peaks at 3.62 eV. Of that relaxation, 0.24 eV is the correction for the cell's size, mostly for the ions' polarisation beyond it. The motion and its forces are only those within the cell. By the forces that set off that motion, the phonons' mean energy is 80 meV, and so the Huang–Rhys factor is 4.5. That makes the band 0.40 eV wide at half its height in the cold, and 0.42 eV at 300 K. The two states' parabolas cross 9.2 eV up, which is the classical barrier to capture without light. Any error in HSE06's gap passes into these energies. Stiff modes rule the phonons' mean energy, so the Huang–Rhys factor is a lower bound. The hole is taken from its band's edge, though by this method it first traps itself in this crystal, by 0.33 eV, which would lower the zero-phonon line by as much. In our tests in GaN, this method's emission peaks were 0.15 to 0.9 eV too low.", "At a charge of +1 at least one starting structure didn't settle, or rearranged the whole cell, and is left out. Where La has a partly filled d or f shell, its levels are less sure, since r²SCAN misplaces such a shell. Much of the conduction-band bottom lies on La, whose 4f levels r²SCAN misplaces, so the defect's levels are less sure than usual.", "The size correction reaches 2.0 eV in the first supercell, so the energy at a charge of +3 is less sure. Each charge's spin was chosen at a k-point that splits degenerate levels, and in PBEsol unless another came close there, so a higher one may be the true one. Only its likeliest places were calculated, so a lower one may have been missed. At a charge of 0 and −1 the larger supercell changed the energy by far more than is usual, so the two cells may have relaxed to different structures, and the energies and levels there are less sure. Only the nearest neighbours are listed, so longer bonds may be left out. HSE06 often makes so wide a gap too narrow, by a few tenths of an eV or, in the widest, by over 2 eV, so levels may lie further from one edge or both than is given, and one just inside the true gap may be missed. The edges' error also passes into the formation energies of charged states, and of those with a shallow or localised carrier."]}, "run_times": {"this_property": ["Our DFT code, r²SCAN single point (10 atoms, 108 k-points): 4 s on 4 vCPUs (AMD EPYC).", "Our DFT code, HSE06 single point with band energies (10 atoms, 4×4×4 k-mesh, bands at 1 k-point): 13 s on 16 vCPUs (AMD EPYC).", "Our DFT code, r²SCAN single point with band energies (10 atoms, 6×6×6 k-mesh, bands at 4 k-points): 5 s on 4 vCPUs (AMD EPYC).", "Our DFT code, r²SCAN DFPT Γ-point phonons, permittivity and Born charges with their ground state (10 atoms, 108 k-points, further k-points of its own for the field's response): 20 s on 16 vCPUs (Intel Xeon).", "pydefect, finite-size charge corrections, 28 runs: 2 to 4 s each on 4 vCPUs, summing to 77 s.", "Its runs, timed or not, include those on the perfect crystal, and any on an element, but not those behind its hull of competing phases."]}}